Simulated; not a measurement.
{"formula": "Mn3Al10", "space_group": "P6_3/mmc", "property": "core-level binding energy in X-ray photoemission", "of": {"line": "Mn 2p3/2"}, "method": {"name": "HSE06 without the valence electrons' spin–orbit coupling, with a core electron lifted to the Fermi level on one atom in a supercell of 78 atoms, and the valence electrons relaxed (ΔSCF)", "program": "dft", "known_error": "In our tests without moments, this calculation in HSE06 put 15 measured lines of elements past Ti too low by 0.4 to 2.8 eV, so only differences between one element's crystals should be set against measurements."}, "notes": ["Whether the hole leaves its atom in the same spin state wasn't checked.", "The energies are the calculation's own, with no measured line to set their scale. In the supercell, the DFT code's search for a lower state of the electrons was off. Satellites, vibrations and surfaces are left out.", "The remaining notes are on the crystal's structure and ground state.", "r²SCAN can give a metal moments that are too large, or that the real one lacks, and can choose the wrong order."], "caution": "Some of these results are doubtful; see the notes after them.", "values": {"binding_energy_from_the_fermi_level_eV": 637.25, "counted_from": "the Fermi level"}, "structure": {"cell": {"a": 7.517, "c": 7.863}, "sites": [["Mn", "6h", 0.1173, 0.2346, 0.25], ["Al", "2a", 0, 0, 0], ["Al", "6h", 0.4574, 0.9148, 0.25], ["Al", "12k", 0.2041, 0.4082, 0.5632]], "relaxed_in": "r²SCAN", "starting_structure": "a calculated one from the Materials Project"}, "ground_state": {"method": "r²SCAN", "program": "dft", "energy_above_hull_meV_per_atom": 0, "magnetic_order": "antiferromagnetic"}, "notes_on_the_results": {"notes": ["The same calculation in plain r²SCAN gives 641.12 eV. Part of that difference is the core's own, and alike in all of the element's crystals.", "The spins were started in the crystal's antiferromagnetic order. The calculated moment on Mn, if it is real, would split the line into a multiplet. The hole's spin is lined up with it in the cheaper way, and only that one energy is given."]}, "run_times": {"this_property": ["HSE06 single point (26 atoms, 108 k-points, spin-polarised): 9.4 min on 16 vCPUs (AMD EPYC).", "HSE06 ΔSCF core-level binding energy from a ground state and a core-hole run (78 atoms, 36 k-points, spin-polarised): 2.3 h on 32 vCPUs (Intel Xeon).", "r²SCAN single point (26 atoms, 108 k-points, spin-polarised): 18 s on 16 vCPUs (AMD EPYC).", "r²SCAN ΔSCF core-level binding energy from a ground state and a core-hole run (78 atoms, 36 k-points, spin-polarised): 5.0 min on 16 vCPUs (AMD EPYC).", "Together these used 79 vCPU-hours."]}}